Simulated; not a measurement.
{"formula": "MgAu2Ga", "space_group": "P6_3/mmc", "property": "electron–phonon coupling and superconductivity", "method": {"name": "Harmonic phonons and their coupling to the electrons by linear response in r²SCAN, without spin–orbit coupling, and then the isotropic Eliashberg equations, with an assumed μ* of 0.13, the conventional value (arXiv:cond-mat/9604124), which we take at the phonons' root mean square energy", "program": "dft", "known_error": "In our tests on 39 superconductors it gave 0.3 to 5.5 times the measured transition temperature, and typically 1.3 times, on 20 its λ was typically 1.5 times the value inferred from experiment, and a few metals that hardly superconduct, or don't, got transitions of up to 12 K."}, "notes": ["The mesh of phonons stands for a supercell 13 Å wide. The electrons' smearing of 0.4 eV, with which the phonons were calculated, can hide a weak charge-density wave. For the sums over the Fermi surface, the phonons and their coupling were interpolated onto a much denser mesh.", "Spin–orbit coupling is left out, which may matter with Au.", "A transition temperature of zero means that none was found down to 0.1 K."], "structure": {"cell": {"a": 4.387, "c": 8.682}, "sites": [["Mg", "2c", "1/3", "2/3", 0.25], ["Au", "4f", "1/3", "2/3", 0.5897], ["Ga", "2a", 0, 0, 0]], "relaxed_in": "r²SCAN", "starting_structure": "a measured one from the Crystallography Open Database"}, "values": {"electron_phonon_coupling_lambda": 0.32, "lambda_by_the_element_that_moves": {"Mg": 0.05, "Au": 0.2, "Ga": 0.08}, "three_lowest_branches_share_of_lambda_percent": 21, "most_strongly_coupled_share_of_the_zone_that_gives_half_of_lambda_percent": 44, "superconducting_temperature_K": 0.0, "superconducting_temperature_at_other_mu_star_K": {"0.10": 0, "0.16": 0}, "superconducting_temperature_anisotropic_K": 0.0, "sommerfeld_coefficient_with_phonon_enhancement_mJ_per_K2_per_mol_of_formula_units": 2.6, "states_of_both_spins_at_fermi_level_per_eV_per_atom": 0.21, "plasma_energy_eV": 6.5, "root_mean_square_fermi_speed_1e6_m_per_s": 1.19, "coupling_weighted_logarithmic_mean_phonon_energy_meV": 10, "coupling_weighted_root_mean_square_phonon_energy_meV": 14, "lambda_times_mean_square_phonon_energy_meV2": 62, "phonon_energy_below_which_half_of_lambda_lies_meV": 8.9, "highest_phonon_energy_meV": 28}, "ground_state": {"method": "r²SCAN", "program": "dft", "energy_above_hull_meV_per_atom": 0, "magnetic_order": "none"}, "notes_on_the_results": {"notes": ["With an eighth of the points on the mesh for the Fermi surface, λ comes out 25% higher. That is usually mostly the coarser mesh's own error, and no error bar. The density of states on the mesh for the Fermi surface is 3% above the converged one, so λ is probably about as much too high. The figure that is given for the states at the Fermi level is the converged one, and not the mesh's. There were 2 runs, in which the phonons' mesh, the k-points and the Fermi surface's mesh stood for supercells of the following widths. At 13, 39 and 105 Å, the Fermi surface wasn't well resolved, and λ was 0.35. The run at 13, 39 and 158 Å gave this result. The phonons' own mesh wasn't refined. At q = (0.5, 0, 0) and q = (0.5, 0, 0.5) in the reciprocal axes of the cell that is given, where a distortion would double the primitive cell, the phonons are merely interpolated, so an instability there could be missed."]}, "run_times": {"this_property": ["r²SCAN single point, 2 runs (8 atoms): 8 s (81 k-points) and 18 s (726 k-points) on 4 vCPUs (AMD EPYC).", "r²SCAN relaxation (8 atoms, 405 k-points, 2 steps): 11 s on 4 vCPUs (AMD EPYC).", "r²SCAN DFPT electron–phonon coupling with its ground state, Boltzmann resistivity and Eliashberg equations, 2 runs (8 atoms, 486 k-points, 18-point q-mesh): 27 min (31,104-point fine k- and q-mesh) and 33 min (9,216-point fine k- and q-mesh) on 60 vCPUs (AMD EPYC).", "Together these used 60 vCPU-hours."]}}